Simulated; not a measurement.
{"formula": "K3Ho2ErSe6", "space_group": "C2/m", "property": "refractive index and optical absorption", "method": {"name": "r²SCAN+rVV10 by independent particles, moved to HSE06's gap, without excitons, local fields, phonons or spin–orbit coupling", "program": "our DFT code", "known_error": "We have no test with 4f electrons held in the core, and in our tests on 54 other crystals with direct gaps over 1.2 eV, it missed the refractive index measured below the gap by 3% on average."}, "notes": ["The 4f electrons of Ho and Er are held in the core, so every transition from or to them is missing, and the real crystal can absorb light below these onsets.", "The onsets share the error of HSE06's gap. In our tests on six semiconductors with 4f electrons in the core, HSE06's gap was narrower than the measured one, mostly an edge of absorption, by 0.35 eV on average and by up to 0.6.", "Coordinates of k are in the reciprocal axes of the conventional cell.", "The remaining notes are on the crystal's structure and ground state.", "Ho and Er are calculated as trivalent, with their 4f electrons held in the core, so those moments and levels are left out. Their PAW files are pslibrary's, regenerated with an added f projector that was set by agreement with VASP.", "The gap in r²SCAN+rVV10 is usually too narrow, but the 4f levels that are left out, above all Pr's and Tb's, can really lie inside a wide gap, and make the real one narrower still."], "values": {"refractive_index_at_long_wavelengths": 2.28, "electronic_permittivity": 5.18, "refractive_index_at_589_nm": 2.41, "refractive_index_at_589_nm_by_polarisation": {"perpendicular to the ab plane": 2.3, "along b": 2.47, "along a": 2.47}, "birefringence_at_long_wavelengths": 0.121, "birefringence_at_589_nm": 0.165, "abbe_number": 12, "onset_of_direct_absorption_at_1_per_μm_eV": 3.6, "onset_above_band_gap_eV": 0.87, "onset_of_direct_absorption_at_10_per_μm_eV": 3.69, "direct_absorption_at_589_nm_per_μm": 0, "efficiency_of_an_ideal_solar_cell_0.5_μm_thick_by_direct_absorption_percent": 0.7}, "structure": {"cell": {"a": 7.173, "b": 12.423, "c": 7.919, "beta": 107.58}, "sites": [["K", "2a", 0, 0, 0], ["K", "4g", 0, 0.3331, 0], ["Ho", "4h", 0, 0.1666, 0.5], ["Er", "2d", 0, 0.5, 0.5], ["Se", "4i", 0.2366, 0, 0.7064], ["Se", "8j", 0.235, 0.3338, 0.7063]], "relaxed_in": "r²SCAN+rVV10", "starting_structure": "a calculated one from the Alexandria database"}, "ground_state": {"method": "r²SCAN+rVV10", "program": "our DFT code", "energy_above_hull_meV_per_atom": 0, "magnetic_order_without_4f_moments": "none"}, "notes_on_the_results": {"notes": ["Every transition is moved up by 0.51 eV, which makes the least direct gap 3.30 eV, as in HSE06. The band gap in HSE06 is 2.73 eV, and without phonons nothing is absorbed between the two.", "The transition across r²SCAN+rVV10's least direct gap, at a point near k = (0, 0.85, 0), is forbidden or nearly so: its Kane energy 2|p|²/m is under 0.01 eV. The first transition at that point whose mean Kane energy is 1 eV or more lies 0.50 eV higher.", "Direct absorption that is under 1 per μm, but can still matter in a thick piece, begins at the least direct gap of 3.30 eV.", "The polarisations' onsets lie close together: their spread, from where one reaches 1 per μm to where all do, is 0.07 eV.", "Up to 10 eV, the mean ε₂, smoothed by 0.1 eV, has peaks of 9.6 at 4.2 eV, 8.3 at 6.7 eV and 8.1 at 7.7 eV.", "Sunlight (AM1.5G) offers 3.7 mA/cm² above the band gap of 2.73 eV, of which a film 500 nm thick on a mirror, with no reflection at its front, absorbs 0.3 by direct transitions. With only the radiative loss of a perfect absorber with that gap, a film's efficiency would be 0.7%. With so indirect a gap a real film also absorbs with a phonon's help, as silicon does, and could be far more efficient."]}, "run_times": {"this_property": ["Our DFT code, HSE06 single point with band energies (12 atoms, 30 k-points, bands at 6 k-points): 5.2 min on 16 vCPUs (Intel Xeon).", "Our DFT code, r²SCAN+rVV10 single point with independent-particle optics (12 atoms, 60 k-points, 30-point k-mesh for the optics, 153 bands, k·p interpolation between the k-points): 3.6 min on 4 vCPUs (Intel Xeon).", "Our DFT code, r²SCAN+rVV10 single point with independent-particle optics (12 atoms, 60 k-points, 1 k-point for the optics, 41 empty bands): 73 s on 4 vCPUs (Intel Xeon).", "Together these used 1.7 vCPU-hours."]}}